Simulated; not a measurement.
{"formula": "Hf6In2N", "space_group": "P-3m1", "property": "electric field gradients and quadrupole couplings", "method": {"name": "r²SCAN", "program": "dft", "known_error": "In our tests on 74 crystals, none a known magnet or with a U, 83 quadrupole couplings lay typically 10% from the measured ones, but small ones can be far off, and in four salts with nearly degenerate d orbitals Fe's Mössbauer splittings were mostly 1.6 to 3 times too large."}, "notes": ["The gradients are for atoms at rest. Vzz is the tensor's principal value of largest size. A coupling is the size of eQVzz/h, for the isotope's tabulated quadrupole moment Q (Stone, IAEA, INDC(NDS)-0833, 2021).", "Spin–orbit coupling is left out, which can move the gradients at and beside Hf and In. In our tests it moved some heavy elements' by next to nothing, and Bi's in Bi₂Se₃ by over half.", "The gradients are those of the magnetic state, whose order, uneven filling of the orbitals or slight distortion can give a site a gradient or an asymmetry that the structure's symmetry forbids. Where it makes a site's atoms differ, the largest is given. An NQR line leaves out the hyperfine field of that order, which would split it."], "caution": "Some of these results are doubtful; see the notes after them.", "structure": {"cell": {"a": 6.286, "c": 5.132}, "sites": [["Hf", "6i", 0.1663, 0.8337, 0.2559], ["In", "2d", "1/3", "2/3", 0.7551], ["N", "1a", 0, 0, 0]], "relaxed_in": "r²SCAN", "starting_structure": "a calculated one from the Alexandria database"}, "values": {"sites": {"Hf": {"Vzz_1e21_V_per_m2": -21.2, "asymmetry": 0.77, "isotope": "177Hf", "quadrupole_coupling_size_MHz": 1728, "highest_NQR_line_MHz": 347}, "In": {"Vzz_1e21_V_per_m2": -0.38, "asymmetry": 0.0, "Vzz_axis": "along c", "isotope": "115In", "quadrupole_coupling_size_MHz": 7.02, "highest_NQR_line_MHz": 1.17}, "N": {"Vzz_1e21_V_per_m2": -0.61, "asymmetry": 0.0, "isotope": "14N", "quadrupole_coupling_size_MHz": 0.299, "highest_NQR_line_MHz": 0.224}}}, "ground_state": {"method": "r²SCAN", "program": "dft", "energy_above_hull_meV_per_atom": 37, "magnetic_order": "ferromagnetic", "kind_of_order_is_decided_in_this_method": false}, "notes_on_the_results": {"notes": ["By Löwdin's projections, In's p orbital along the axis of Vzz holds 0.92 electrons, and the two across it 0.88 each on average. These counts move charge from anions to cations, so they compare only between sites with like neighbours, and to about 0.03 electron. In our tests an imbalance of under 0.2 electron followed the gradient poorly.", "At Hf and N, a coarser mesh of k-points may change the gradient by up to a quarter, or by 0.04 × 10²¹ V/m² where it is small.", "The remaining notes are on the crystal's structure and ground state.", "The magnetic order is undecided, since the lowest states are too close to rank with confidence. DFT often gives a metal weak moments that the real one lacks, so this one's may not be real."]}, "run_times": {"this_property": ["r²SCAN single point with electric field gradients, 2 runs (9 atoms, spin-polarised): 91 s (1,300 k-points) and 2.1 min (2,704 k-points) on 16 vCPUs (AMD EPYC).", "r²SCAN single point (9 atoms, 576 k-points, spin-polarised): 41 s on 16 vCPUs (AMD EPYC).", "Together these used 69 vCPU-minutes."]}}